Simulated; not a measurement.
{"formula": "U3Rh4Sn13", "space_group": "Pm-3n", "property": "Bader charges", "method": {"name": "r²SCAN, with Bader's analysis of the density", "program": "our DFT code", "known_error": "In our tests on over 100 crystals, our DFT code's and VASP's mean charges of an element differed by 0.01 e in the median, and by about 0.3 e at most, in perchlorates, where our DFT code's match a calculation with all the electrons."}, "notes": ["Sites are numbered by element in the order of the structure's list, and are given only where an element's atoms differ by 0.05 e or more.", "A Bader charge is not an oxidation state: in a salt it's usually smaller, and in an alloy it also counts how the atoms share the space.", "Our own script averages the atoms' charges, and gives any maximum of the density on a bond between two like atoms of a non-metal or metalloid to those atoms.", "Electrons between the atoms, as in an electride, count as an atom's unless the density has a maximum there.", "The values leave out spin–orbit coupling.", "The remaining notes are on the crystal's structure and ground state.", "A partly filled 5f shell has several states in r²SCAN, and a calculation can end in one that is up to 0.1 eV per atom above the lowest, with another gap and another ranking of the magnetic orders. In our tests, r²SCAN's volumes for metals with moments on uranium ran from 4% too small to 7% too large.", "DFT can miss strong correlation in the 5f bands of uranium, so the real states at the Fermi level may be quite different.", "r²SCAN can give a metal moments that are too large, or that the real one lacks, and can choose the wrong order."], "caution": "The crystal's structure or ground state is in some doubt; see the notes after the results.", "structure": {"cell": {"a": 9.707}, "sites": [["U", "6c", 0.25, 0, 0.5], ["Rh", "8e", 0.25, 0.25, 0.25], ["Sn", "2a", 0, 0, 0], ["Sn", "24k", 0, 0.1532, 0.3096]], "relaxed_in": "r²SCAN", "starting_structure": "a calculated one from the Materials Project"}, "values": {"mean_charges_e": {"U": 1.43, "Rh": -1.02, "Sn": -0.02}, "charges_of_unlike_sites_e": {"Sn1": -0.19, "Sn2": 0.0}, "mean_basin_volumes_Å3": {"U": 23.1, "Rh": 20.3, "Sn": 23.6}}, "ground_state": {"method": "r²SCAN", "program": "our DFT code", "energy_above_hull_meV_per_atom": 15, "magnetic_order": "antiferromagnetic", "kind_of_order_is_decided_in_this_method": false}, "notes_on_the_results": {"notes": ["The remaining notes are on the crystal's structure and ground state.", "The ground state's moments on uranium are the spins alone, without the orbital moments that spin–orbit coupling brings. The real moments on uranium, and their order, may be quite different, and in many such metals they vanish.", "Relaxing the crystal in its magnetic order failed or led to another order, so its structure is not its own minimum.", "Its orders lie further apart than couplings of spins could put them, mostly by their fillings of the 5f orbitals, so the order is in doubt."]}, "run_times": {"this_property": ["Our DFT code, r²SCAN single point with Bader charges, with its SCF unconverged (80 atoms, 4×4×4 k-mesh, spin-polarised): 3.3 h on 16 vCPUs (Intel Xeon).", "Our DFT code, r²SCAN single point with Bader charges (80 atoms, 4×4×4 k-mesh, spin-polarised): 3.0 h on 32 vCPUs (Intel Xeon).", "Together these used 149 vCPU-hours."]}}